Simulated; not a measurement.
{"material": "amorphous Be₀.₈In₀.₂O₁.₁ on GaN", "family": "amorphous insulators on GaN and silicon carbide", "design": {"channel": "GaN", "host": "Be", "guest": "In", "share": 0.2, "nitrogen": 0}, "what": "one periodic stack of amorphous Be₀.₈In₀.₂O₁.₁ and GaN(0001), with two interfaces", "formula": "Be56Ga120In14H18N120O86", "method": "Quenched from the melt with the learned potential PET-MAD, and partly relaxed in r²SCAN with the channel's inner planes held. The barriers use this stack's line-up, HSE06 edges for the channel, and dielectric-dependent PBE0 edges for the vibrating glass. The channel is two mirrored halves, whose backs are capped with hydrogen and face each other across a gap.", "check_against_measurements": {"summary": "Barriers for holes were compared with 18 photoemission values from three groups, mostly of simple oxides on GaN. A change of insulator within one group's values was 0.63 eV off, against 1.03 eV for predicting no change, but among the metal oxides alone it was hardly better than predicting no change. Barriers for electrons failed the same check (1.6 eV off, no better than no change), and oxynitrides, the interface's own dipole and the other properties are unchecked.", "properties": {"barrier for holes": {"bar": "missed, with an error in a change of 0.63 eV, where 0.5 was allowed and predicting no change gives 1.03", "least_change_taken_as_resolved": "0.65 eV"}}, "failed": {"barrier for electrons": "an error in a change of 1.63 eV, against a bar of 0.50 and 1.60 for predicting no change"}}, "known_limit": "Against 12 measured cases on GaN and SiC, ten of this method's conduction edges were within about 0.8 eV, as often high as low. MgO's was about 3 eV too low, and that of an oxide of Al and Ti 1.5 eV too high. So a change in the barrier for electrons between insulators was no better than predicting none.", "caveats": ["By our own rule, a cell is partly crystallised if its cations' strongest Bragg peak is over half a perfect crystal's. Glassy ones have 0.15 to 0.4 of it, and some lie between.", "The hybrid's gaps of these glasses can miss those of real films by about 2 eV either way. Silica's is 9.9 eV against a measured 8.9 (Afanas'ev and Stesmans, 2000), and MgO's barriers on GaN are 2.3 eV for holes and 0.1 for electrons, against a measured 1.2 and 2.8 (Supardan and colleagues, 2019)."], "quench_ps": 14.7, "partly_crystallised": false, "strongest_bragg_peak_of_the_cations": 0.25, "barriers_ev": {"electrons": 0.846, "holes": 1.482}, "r2scan_gap_at_one_k_point_ev": 2.165, "largest_force_left_ev_angstrom": 0.087, "structure_from_learned_potential": {"lattice_angstrom": [[9.567, 5.524, 0.0], [-9.567, 5.524, 0.0], [0.0, 0.0, 46.111]], "sites_fractional": [["Ga", 0.9991, 0.4945, 0.6084], ["Ga", 0.1647, 0.8308, 0.6074], ["Ga", 0.0014, 0.0043, 0.6108], ["Ga", 0.1665, 0.334, 0.6073], ["Ga", 0.3267, 0.6605, 0.6087], ["Ga", 0.3368, 0.1678, 0.6085], ["Ga", 0.5016, 0.4998, 0.6072], ["Ga", 0.6609, 0.8249, 0.6074], ["Ga", 0.4945, 0.9981, 0.6089], ["Ga", 0.6679, 0.3338, 0.6065], ["Ga", 0.8365, 0.6655, 0.6073], ["Ga", 0.8259, 0.1568, 0.6068], ["N", 0.1625, 0.6628, 0.5939], ["N", 0.3295, 0.9989, 0.5941], ["N", 0.1687, 0.1665, 0.5953], ["N", 0.3347, 0.4996, 0.5941], ["N", 0.4954, 0.8303, 0.5955], ["N", 0.5011, 0.3335, 0.5939], ["N", 0.6689, 0.6643, 0.594], ["N", 0.8307, 0.9925, 0.5947], ["N", 0.6614, 0.1632, 0.5943], ["N", 0.8361, 0.4991, 0.5936], ["N", 0.9995, 0.8376, 0.5954], ["N", 0.9945, 0.3253, 0.5941], ["Ga", 0.166, 0.666, 0.552], ["Ga", 0.3329, 0.0001, 0.5521], ["Ga", 0.1669, 0.1662, 0.5526], ["Ga", 0.3336, 0.5002, 0.5519], ["Ga", 0.499, 0.833, 0.5526], ["Ga", 0.4999, 0.3332, 0.5518], ["Ga", 0.6672, 0.6663, 0.5518], ["Ga", 0.8337, 0.9989, 0.5522], ["Ga", 0.6657, 0.166, 0.5519], ["Ga", 0.8343, 0.5001, 0.5517], ["Ga", 0.0001, 0.8347, 0.5526], ["Ga", 0.9993, 0.3326, 0.552], ["N", 0.0, 0.5, 0.5383], ["N", 0.1667, 0.8333, 0.5383], ["N", 0.0, 0.0, 0.5383], ["N", 0.1667, 0.3333, 0.5383], ["N", 0.3333, 0.6667, 0.5383], ["N", 0.3333, 0.1667, 0.5383], ["N", 0.5, 0.5, 0.5383], ["N", 0.6667, 0.8333, 0.5383], ["N", 0.5, 0.0, 0.5383], ["N", 0.6667, 0.3333, 0.5383], ["N", 0.8333, 0.6667, 0.5383], ["N", 0.8333, 0.1667, 0.5383], ["Ga", 0.0, 0.5, 0.4958], ["Ga", 0.1667, 0.8333, 0.4958], ["Ga", 0.0, 0.0, 0.4958], ["Ga", 0.1667, 0.3333, 0.4958], ["Ga", 0.3333, 0.6667, 0.4958], ["Ga", 0.3333, 0.1667, 0.4958], ["Ga", 0.5, 0.5, 0.4958], ["Ga", 0.6667, 0.8333, 0.4958], ["Ga", 0.5, 0.0, 0.4958], ["Ga", 0.6667, 0.3333, 0.4958], ["Ga", 0.8333, 0.6667, 0.4958], ["Ga", 0.8333, 0.1667, 0.4958], ["N", 0.1667, 0.6667, 0.4819], ["N", 0.3333, 1.0, 0.4819], ["N", 0.1667, 0.1667, 0.4819], ["N", 0.3333, 0.5, 0.4819], ["N", 0.5, 0.8333, 0.4819], ["N", 0.5, 0.3333, 0.4819], ["N", 0.6667, 0.6667, 0.4819], ["N", 0.8333, 1.0, 0.4819], ["N", 0.6667, 0.1667, 0.4819], ["N", 0.8333, 0.5, 0.4819], ["N", 0.0, 0.8333, 0.4819], ["N", 1.0, 0.3333, 0.4819], ["Ga", 0.1667, 0.6667, 0.4395], ["Ga", 0.3333, 1.0, 0.4395], ["Ga", 0.1667, 0.1667, 0.4395], ["Ga", 0.3333, 0.5, 0.4395], ["Ga", 0.5, 0.8333, 0.4395], ["Ga", 0.5, 0.3333, 0.4395], ["Ga", 0.6667, 0.6667, 0.4395], ["Ga", 0.8333, 1.0, 0.4395], ["Ga", 0.6667, 0.1667, 0.4395], ["Ga", 0.8333, 0.5, 0.4395], ["Ga", 0.0, 0.8333, 0.4395], ["Ga", 1.0, 0.3333, 0.4395], ["N", 0.0, 0.5, 0.4256], ["N", 0.1667, 0.8333, 0.4256], ["N", 0.0, 0.0, 0.4256], ["N", 0.1667, 0.3333, 0.4256], ["N", 0.3333, 0.6667, 0.4256], ["N", 0.3333, 0.1667, 0.4256], ["N", 0.5, 0.5, 0.4256], ["N", 0.6667, 0.8333, 0.4256], ["N", 0.5, 0.0, 0.4256], ["N", 0.6667, 0.3333, 0.4256], ["N", 0.8333, 0.6667, 0.4256], ["N", 0.8333, 0.1667, 0.4256], ["Ga", 0.0, 0.5, 0.3832], ["Ga", 0.1667, 0.8333, 0.3832], ["Ga", 0.0, 0.0, 0.3832], ["Ga", 0.1667, 0.3333, 0.3832], ["Ga", 0.3333, 0.6667, 0.3832], ["Ga", 0.3333, 0.1667, 0.3832], ["Ga", 0.5, 0.5, 0.3832], ["Ga", 0.6667, 0.8333, 0.3832], ["Ga", 0.5, 0.0, 0.3832], ["Ga", 0.6667, 0.3333, 0.3832], ["Ga", 0.8333, 0.6667, 0.3832], ["Ga", 0.8333, 0.1667, 0.3832], ["N", 0.1667, 0.6667, 0.3693], ["N", 0.3333, 1.0, 0.3693], ["N", 0.1667, 0.1667, 0.3693], ["N", 0.3333, 0.5, 0.3693], ["N", 0.5, 0.8333, 0.3693], ["N", 0.5, 0.3333, 0.3693], ["N", 0.6667, 0.6667, 0.3693], ["N", 0.8333, 1.0, 0.3693], ["N", 0.6667, 0.1667, 0.3693], ["N", 0.8333, 0.5, 0.3693], ["N", 0.0, 0.8333, 0.3693], ["N", 1.0, 0.3333, 0.3693], ["H", 0.3333, 1.0, 0.3472], ["H", 0.1667, 0.1667, 0.3472], ["H", 0.3333, 0.5, 0.3472], ["H", 0.5, 0.8333, 0.3472], ["H", 0.6667, 0.6667, 0.3472], ["H", 0.6667, 0.1667, 0.3472], ["H", 0.8333, 0.5, 0.3472], ["H", 0.0, 0.8333, 0.3472], ["H", 1.0, 0.3333, 0.3472], ["Ga", 0.0043, 0.499, 0.0002], ["Ga", 0.1705, 0.8311, 0.9984], ["Ga", 0.0069, 0.0007, 0.9995], ["Ga", 0.1645, 0.3304, 0.0011], ["Ga", 0.338, 0.6694, 0.0005], ["Ga", 0.3344, 0.1698, 0.0004], ["Ga", 0.5, 0.5037, 0.0014], ["Ga", 0.6707, 0.8373, 0.9996], ["Ga", 0.5072, 0.008, 0.9972], ["Ga", 0.6684, 0.3361, 0.0036], ["Ga", 0.8414, 0.673, 0.9989], ["Ga", 0.8324, 0.1686, 0.0005], ["N", 0.17, 0.6657, 0.0138], ["N", 0.3372, 0.0015, 0.012], ["N", 0.1685, 0.1675, 0.0152], ["N", 0.3314, 0.5002, 0.0143], ["N", 0.5032, 0.8388, 0.0129], ["N", 0.5006, 0.3372, 0.0148], ["N", 0.6716, 0.6696, 0.0132], ["N", 0.8389, 0.0029, 0.013], ["N", 0.6664, 0.1674, 0.0152], ["N", 0.8395, 0.5051, 0.0135], ["N", 0.0065, 0.8347, 0.014], ["N", 0.0004, 0.3337, 0.0149], ["Ga", 0.167, 0.6667, 0.0561], ["Ga", 0.3342, 1.0, 0.0552], ["Ga", 0.1667, 0.1665, 0.0567], ["Ga", 0.3326, 0.4998, 0.0565], ["Ga", 0.5007, 0.8348, 0.0557], ["Ga", 0.4993, 0.3335, 0.0568], ["Ga", 0.668, 0.6674, 0.0559], ["Ga", 0.8347, 0.0007, 0.0557], ["Ga", 0.6662, 0.1656, 0.0568], ["Ga", 0.835, 0.5016, 0.0562], ["Ga", 0.0012, 0.8337, 0.056], ["Ga", 1.0, 0.3334, 0.0566], ["N", 0.0, 0.5, 0.0702], ["N", 0.1667, 0.8333, 0.0702], ["N", 0.0, 0.0, 0.0702], ["N", 0.1667, 0.3333, 0.0702], ["N", 0.3333, 0.6667, 0.0702], ["N", 0.3333, 0.1667, 0.0702], ["N", 0.5, 0.5, 0.0702], ["N", 0.6667, 0.8333, 0.0702], ["N", 0.5, 0.0, 0.0702], ["N", 0.6667, 0.3333, 0.0702], ["N", 0.8333, 0.6667, 0.0702], ["N", 0.8333, 0.1667, 0.0702], ["Ga", 0.0, 0.5, 0.1126], ["Ga", 0.1667, 0.8333, 0.1126], ["Ga", 0.0, 0.0, 0.1126], ["Ga", 0.1667, 0.3333, 0.1126], ["Ga", 0.3333, 0.6667, 0.1126], ["Ga", 0.3333, 0.1667, 0.1126], ["Ga", 0.5, 0.5, 0.1126], ["Ga", 0.6667, 0.8333, 0.1126], ["Ga", 0.5, 0.0, 0.1126], ["Ga", 0.6667, 0.3333, 0.1126], ["Ga", 0.8333, 0.6667, 0.1126], ["Ga", 0.8333, 0.1667, 0.1126], ["N", 0.1667, 0.6667, 0.1265], ["N", 0.3333, 1.0, 0.1265], ["N", 0.1667, 0.1667, 0.1265], ["N", 0.3333, 0.5, 0.1265], ["N", 0.5, 0.8333, 0.1265], ["N", 0.5, 0.3333, 0.1265], ["N", 0.6667, 0.6667, 0.1265], ["N", 0.8333, 1.0, 0.1265], ["N", 0.6667, 0.1667, 0.1265], ["N", 0.8333, 0.5, 0.1265], ["N", 0.0, 0.8333, 0.1265], ["N", 1.0, 0.3333, 0.1265], ["Ga", 0.1667, 0.6667, 0.169], ["Ga", 0.3333, 1.0, 0.169], ["Ga", 0.1667, 0.1667, 0.169], ["Ga", 0.3333, 0.5, 0.169], ["Ga", 0.5, 0.8333, 0.169], ["Ga", 0.5, 0.3333, 0.169], ["Ga", 0.6667, 0.6667, 0.169], ["Ga", 0.8333, 1.0, 0.169], ["Ga", 0.6667, 0.1667, 0.169], ["Ga", 0.8333, 0.5, 0.169], ["Ga", 0.0, 0.8333, 0.169], ["Ga", 1.0, 0.3333, 0.169], ["N", 0.0, 0.5, 0.1829], ["N", 0.1667, 0.8333, 0.1829], ["N", 0.0, 0.0, 0.1829], ["N", 0.1667, 0.3333, 0.1829], ["N", 0.3333, 0.6667, 0.1829], ["N", 0.3333, 0.1667, 0.1829], ["N", 0.5, 0.5, 0.1829], ["N", 0.6667, 0.8333, 0.1829], ["N", 0.5, 0.0, 0.1829], ["N", 0.6667, 0.3333, 0.1829], ["N", 0.8333, 0.6667, 0.1829], ["N", 0.8333, 0.1667, 0.1829], ["Ga", 0.0, 0.5, 0.2253], ["Ga", 0.1667, 0.8333, 0.2253], ["Ga", 0.0, 0.0, 0.2253], ["Ga", 0.1667, 0.3333, 0.2253], ["Ga", 0.3333, 0.6667, 0.2253], ["Ga", 0.3333, 0.1667, 0.2253], ["Ga", 0.5, 0.5, 0.2253], ["Ga", 0.6667, 0.8333, 0.2253], ["Ga", 0.5, 0.0, 0.2253], ["Ga", 0.6667, 0.3333, 0.2253], ["Ga", 0.8333, 0.6667, 0.2253], ["Ga", 0.8333, 0.1667, 0.2253], ["N", 0.1667, 0.6667, 0.2392], ["N", 0.3333, 1.0, 0.2392], ["N", 0.1667, 0.1667, 0.2392], ["N", 0.3333, 0.5, 0.2392], ["N", 0.5, 0.8333, 0.2392], ["N", 0.5, 0.3333, 0.2392], ["N", 0.6667, 0.6667, 0.2392], ["N", 0.8333, 1.0, 0.2392], ["N", 0.6667, 0.1667, 0.2392], ["N", 0.8333, 0.5, 0.2392], ["N", 0.0, 0.8333, 0.2392], ["N", 1.0, 0.3333, 0.2392], ["H", 0.3333, 1.0, 0.2613], ["H", 0.1667, 0.1667, 0.2613], ["H", 0.3333, 0.5, 0.2613], ["H", 0.5, 0.8333, 0.2613], ["H", 0.6667, 0.6667, 0.2613], ["H", 0.6667, 0.1667, 0.2613], ["H", 0.8333, 0.5, 0.2613], ["H", 0.0, 0.8333, 0.2613], ["H", 1.0, 0.3333, 0.2613], ["Be", 0.9409, 0.1898, 0.7611], ["O", 0.4583, 0.2632, 0.8986], ["O", 0.165, 0.3454, 0.6471], ["Be", 0.3988, 0.0785, 0.6648], ["O", 0.4264, 0.1735, 0.8317], ["O", 0.2483, 0.4116, 0.7823], ["O", 0.3534, 0.4809, 0.7301], ["Be", 0.1585, 0.4838, 0.6615], ["In", 0.2927, 0.7315, 0.8627], ["In", 0.587, 0.824, 0.7156], ["O", 0.8853, 0.5961, 0.8144], ["Be", 0.4754, 0.4686, 0.7144], ["O", 0.9318, 0.8884, 0.9041], ["Be", 0.7036, 0.1414, 0.793], ["O", 0.6519, 0.807, 0.6482], ["Be", 0.167, 0.1628, 0.9519], ["O", 0.4049, 0.7677, 0.7908], ["Be", 0.1217, 0.4577, 0.7666], ["Be", 0.6885, 0.1984, 0.9475], ["O", 0.4552, 0.9915, 0.648], ["Be", 0.1608, 0.3276, 0.9248], ["Be", 0.9377, 0.7582, 0.8175], ["O", 0.9508, 0.7888, 0.8501], ["Be", 0.0485, 0.3271, 0.7103], ["Be", 0.5129, 0.0773, 0.721], ["Be", 0.0815, 0.0614, 0.8981], ["O", 0.8262, 0.2059, 0.962], ["Be", 0.976, 0.3052, 0.9499], ["O", 0.4782, 0.5057, 0.9615], ["O", 0.2629, 0.0268, 0.7876], ["O", 0.8556, 0.6503, 0.6474], ["O", 0.6031, 0.784, 0.9044], ["O", 0.6816, 0.5458, 0.9215], ["Be", 0.6039, 0.3485, 0.7558], ["O", 0.5877, 0.4349, 0.8159], ["In", 0.3102, 0.8045, 0.6716], ["Be", 0.6164, 0.3822, 0.7095], ["O", 0.7978, 0.2199, 0.7643], ["Be", 0.2603, 0.7222, 0.7748], ["O", 0.0077, 0.4775, 0.9589], ["In", 0.4211, 0.6059, 0.7707], ["Be", 0.0706, 0.4418, 0.8481], ["Be", 0.2976, 0.1595, 0.9045], ["O", 0.3244, 0.1976, 0.9612], ["O", 0.0704, 0.1977, 0.6955], ["O", 0.3785, 0.1944, 0.6485], ["O", 0.1491, 0.7454, 0.7886], ["Be", 0.2988, 0.1565, 0.7663], ["Be", 0.276, 0.1072, 0.8169], ["O", 0.7139, 0.438, 0.8738], ["Be", 0.0369, 0.8369, 0.7164], ["In", 0.8356, 0.4917, 0.9363], ["Be", 0.7563, 0.505, 0.6613], ["O", 0.6189, 0.2525, 0.7264], ["Be", 0.4919, 0.0824, 0.8451], ["O", 0.5961, 0.4721, 0.7374], ["O", 0.6333, 0.7344, 0.7528], ["O", 0.4767, 0.3553, 0.694], ["Be", 0.2871, 0.4828, 0.8821], ["O", 0.0105, 0.3075, 0.9175], ["In", 0.8761, 0.8842, 0.7581], ["Be", 0.3792, 0.5452, 0.9464], ["Be", 0.8046, 0.0774, 0.7132], ["O", 0.1459, 0.4897, 0.8792], ["In", 0.828, 0.3047, 0.668], ["In", 0.7513, 0.7641, 0.9306], ["Be", 0.9683, 0.91, 0.8689], ["O", 0.4638, 0.2396, 0.7737], ["Be", 0.736, 0.2099, 0.7321], ["Be", 0.0062, 0.7259, 0.6622], ["Be", 0.8564, 0.3764, 0.7758], ["O", 0.5481, 0.0388, 0.9568], ["O", 0.7818, 0.1139, 0.6462], ["In", 0.5053, 0.3529, 0.9402], ["O", 0.7359, 0.4071, 0.7765], ["O", 0.0794, 0.315, 0.8333], ["O", 0.071, 0.3266, 0.7442], ["O", 0.2883, 0.6317, 0.6478], ["O", 0.1987, 0.0041, 0.8997], ["O", 0.8431, 0.7133, 0.7304], ["O", 0.0524, 0.0081, 0.9608], ["Be", 0.7723, 0.2326, 0.8504], ["O", 0.2205, 0.1943, 0.7442], ["Be", 0.5028, 0.2844, 0.8061], ["O", 0.9792, 0.8494, 0.7896], ["O", 0.1468, 0.4753, 0.6959], ["O", 0.9973, 0.1721, 0.7902], ["O", 0.5272, 0.5055, 0.6475], ["O", 0.0003, 0.6318, 0.9074], ["O", 0.6608, 0.3341, 0.9637], ["Be", 0.2686, 0.574, 0.718], ["O", 0.6041, 0.5912, 0.8704], ["O", 0.4127, 0.9176, 0.84], ["O", 0.6909, 0.3566, 0.6467], ["Be", 0.7419, 0.9654, 0.6593], ["O", 0.3985, 0.6252, 0.8647], ["O", 0.1443, 0.878, 0.741], ["O", 0.2807, 0.3448, 0.8682], ["O", 0.0156, 0.7174, 0.6948], ["O", 0.8713, 0.6931, 0.9586], ["O", 0.3641, 0.0087, 0.6961], ["O", 0.0453, 0.0731, 0.8656], ["O", 0.6684, 0.8438, 0.96], ["Be", 0.12, 0.1231, 0.7184], ["O", 0.0064, 0.465, 0.7856], ["Be", 0.0012, 0.3716, 0.8901], ["In", 0.0758, 0.8611, 0.932], ["O", 0.1012, 0.5996, 0.8374], ["Be", 0.6515, 0.2813, 0.8883], ["Be", 0.1314, 0.8685, 0.7763], ["Be", 0.9443, 0.2145, 0.8163], ["Be", 0.8728, 0.6232, 0.7084], ["Be", 0.2288, 0.3439, 0.749], ["O", 0.2192, 0.2032, 0.8196], ["In", 0.5097, 0.8586, 0.9337], ["Be", 0.0976, 0.2065, 0.6625], ["O", 0.0337, 0.97, 0.7074], ["In", 0.4726, 0.3816, 0.856], ["O", 0.7667, 0.4837, 0.6941], ["O", 0.907, 0.3607, 0.8635], ["O", 0.233, 0.6055, 0.752], ["Be", 0.5921, 0.6527, 0.6646], ["O", 0.4132, 0.004, 0.7467], ["Be", 0.4574, 0.3494, 0.662], ["In", 0.1755, 0.6293, 0.9315], ["O", 0.2946, 0.4794, 0.9191], ["O", 0.0033, 0.4667, 0.6482], ["In", 0.9248, 0.5828, 0.8624], ["Be", 0.5385, 0.6788, 0.8793], ["O", 0.1791, 0.7972, 0.9593], ["O", 0.8655, 0.2487, 0.708], ["O", 0.1238, 0.2919, 0.9617], ["O", 0.6383, 0.0376, 0.7184], ["Be", 0.288, 0.9531, 0.7274], ["O", 0.0115, 0.0501, 0.6506], ["O", 0.722, 0.2817, 0.9172], ["Be", 0.1527, 0.2236, 0.8502], ["O", 0.3275, 0.7902, 0.9067], ["Be", 0.7369, 0.49, 0.8034], ["O", 0.7954, 0.9675, 0.6901], ["Be", 0.6745, 0.5355, 0.889], ["Be", 0.1515, 0.281, 0.8041], ["Be", 0.0412, 0.6038, 0.8041], ["O", 0.7944, 0.1837, 0.8204], ["Be", 0.457, 0.9031, 0.8091], ["O", 0.5444, 0.0539, 0.7956], ["Be", 0.959, 0.0137, 0.6847], ["O", 0.595, 0.6434, 0.6986], ["Be", 0.4316, 0.0683, 0.7766], ["O", 0.869, 0.0499, 0.7419], ["O", 0.3542, 0.6643, 0.9595], ["Be", 0.6775, 0.636, 0.7313], ["O", 0.1797, 0.1958, 0.9175], ["O", 0.1489, 0.8133, 0.6473], ["O", 0.6254, 0.1721, 0.8631], ["O", 0.3788, 0.7336, 0.7059]]}, "structure_after_r2scan": {"lattice_angstrom": [[9.567, 5.524, 0.0], [-9.567, 5.524, 0.0], [0.0, 0.0, 46.111]], "sites_fractional": [["Ga", 0.9985, 0.4943, 0.6085], ["Ga", 0.1637, 0.8302, 0.6077], ["Ga", 0.0007, 0.0042, 0.611], ["Ga", 0.1656, 0.3337, 0.6076], ["Ga", 0.3259, 0.6602, 0.609], ["Ga", 0.3362, 0.1674, 0.6086], ["Ga", 0.5008, 0.4994, 0.6074], ["Ga", 0.66, 0.8243, 0.6077], ["Ga", 0.4939, 0.9978, 0.6092], ["Ga", 0.6672, 0.3336, 0.6068], ["Ga", 0.8357, 0.665, 0.6075], ["Ga", 0.8252, 0.1564, 0.607], ["N", 0.1621, 0.6626, 0.5939], ["N", 0.3288, 0.9984, 0.5943], ["N", 0.168, 0.1664, 0.5954], ["N", 0.334, 0.4992, 0.5942], ["N", 0.4947, 0.8301, 0.5956], ["N", 0.5006, 0.3333, 0.5939], ["N", 0.6682, 0.6638, 0.5941], ["N", 0.83, 0.9921, 0.5948], ["N", 0.6608, 0.1631, 0.5944], ["N", 0.8354, 0.4989, 0.5936], ["N", 0.9988, 0.8371, 0.5955], ["N", 0.994, 0.325, 0.5941], ["Ga", 0.166, 0.666, 0.5521], ["Ga", 0.3328, 0.0, 0.5522], ["Ga", 0.1668, 0.1663, 0.5527], ["Ga", 0.3335, 0.5002, 0.5521], ["Ga", 0.4988, 0.833, 0.5527], ["Ga", 0.4999, 0.3333, 0.5519], ["Ga", 0.6672, 0.6664, 0.5519], ["Ga", 0.8336, 0.9988, 0.5524], ["Ga", 0.6655, 0.166, 0.5521], ["Ga", 0.8343, 0.5001, 0.5518], ["Ga", 0.0, 0.8347, 0.5527], ["Ga", 0.9992, 0.3326, 0.552], ["N", 0.0, 0.5, 0.5383], ["N", 0.1667, 0.8333, 0.5383], ["N", 0.0, 0.0, 0.5383], ["N", 0.1667, 0.3333, 0.5383], ["N", 0.3333, 0.6667, 0.5383], ["N", 0.3333, 0.1667, 0.5383], ["N", 0.5, 0.5, 0.5383], ["N", 0.6667, 0.8333, 0.5383], ["N", 0.5, 0.0, 0.5383], ["N", 0.6667, 0.3333, 0.5383], ["N", 0.8333, 0.6667, 0.5383], ["N", 0.8333, 0.1667, 0.5383], ["Ga", 0.0, 0.5, 0.4958], ["Ga", 0.1667, 0.8333, 0.4958], ["Ga", 0.0, 0.0, 0.4958], ["Ga", 0.1667, 0.3333, 0.4958], ["Ga", 0.3333, 0.6667, 0.4958], ["Ga", 0.3333, 0.1667, 0.4958], ["Ga", 0.5, 0.5, 0.4958], ["Ga", 0.6667, 0.8333, 0.4958], ["Ga", 0.5, 0.0, 0.4958], ["Ga", 0.6667, 0.3333, 0.4958], ["Ga", 0.8333, 0.6667, 0.4958], ["Ga", 0.8333, 0.1667, 0.4958], ["N", 0.1667, 0.6667, 0.4819], ["N", 0.3333, 1.0, 0.4819], ["N", 0.1667, 0.1667, 0.4819], ["N", 0.3333, 0.5, 0.4819], ["N", 0.5, 0.8333, 0.4819], ["N", 0.5, 0.3333, 0.4819], ["N", 0.6667, 0.6667, 0.4819], ["N", 0.8333, 1.0, 0.4819], ["N", 0.6667, 0.1667, 0.4819], ["N", 0.8333, 0.5, 0.4819], ["N", 0.0, 0.8333, 0.4819], ["N", 1.0, 0.3333, 0.4819], ["Ga", 0.1667, 0.6667, 0.4395], ["Ga", 0.3333, 1.0, 0.4395], ["Ga", 0.1667, 0.1667, 0.4395], ["Ga", 0.3333, 0.5, 0.4395], ["Ga", 0.5, 0.8333, 0.4395], ["Ga", 0.5, 0.3333, 0.4395], ["Ga", 0.6667, 0.6667, 0.4395], ["Ga", 0.8333, 1.0, 0.4395], ["Ga", 0.6667, 0.1667, 0.4395], ["Ga", 0.8333, 0.5, 0.4395], ["Ga", 0.0, 0.8333, 0.4395], ["Ga", 1.0, 0.3333, 0.4395], ["N", 0.0, 0.5, 0.4256], ["N", 0.1667, 0.8333, 0.4256], ["N", 0.0, 0.0, 0.4256], ["N", 0.1667, 0.3333, 0.4256], ["N", 0.3333, 0.6667, 0.4256], ["N", 0.3333, 0.1667, 0.4256], ["N", 0.5, 0.5, 0.4256], ["N", 0.6667, 0.8333, 0.4256], ["N", 0.5, 0.0, 0.4256], ["N", 0.6667, 0.3333, 0.4256], ["N", 0.8333, 0.6667, 0.4256], ["N", 0.8333, 0.1667, 0.4256], ["Ga", 0.0, 0.5, 0.3832], ["Ga", 0.1667, 0.8333, 0.3832], ["Ga", 0.0, 0.0, 0.3832], ["Ga", 0.1667, 0.3333, 0.3832], ["Ga", 0.3333, 0.6667, 0.3832], ["Ga", 0.3333, 0.1667, 0.3832], ["Ga", 0.5, 0.5, 0.3832], ["Ga", 0.6667, 0.8333, 0.3832], ["Ga", 0.5, 0.0, 0.3832], ["Ga", 0.6667, 0.3333, 0.3832], ["Ga", 0.8333, 0.6667, 0.3832], ["Ga", 0.8333, 0.1667, 0.3832], ["N", 0.1667, 0.6667, 0.3693], ["N", 0.3333, 1.0, 0.3693], ["N", 0.1667, 0.1667, 0.3693], ["N", 0.3333, 0.5, 0.3693], ["N", 0.5, 0.8333, 0.3693], ["N", 0.5, 0.3333, 0.3693], ["N", 0.6667, 0.6667, 0.3693], ["N", 0.8333, 1.0, 0.3693], ["N", 0.6667, 0.1667, 0.3693], ["N", 0.8333, 0.5, 0.3693], ["N", 0.0, 0.8333, 0.3693], ["N", 1.0, 0.3333, 0.3693], ["H", 0.3333, 1.0, 0.3472], ["H", 0.1667, 0.1667, 0.3472], ["H", 0.3333, 0.5, 0.3472], ["H", 0.5, 0.8333, 0.3472], ["H", 0.6667, 0.6667, 0.3472], ["H", 0.6667, 0.1667, 0.3472], ["H", 0.8333, 0.5, 0.3472], ["H", 0.0, 0.8333, 0.3472], ["H", 1.0, 0.3333, 0.3472], ["Ga", 0.004, 0.4995, 0.0002], ["Ga", 0.17, 0.8314, 0.9986], ["Ga", 0.0067, 0.0007, 0.9997], ["Ga", 0.164, 0.3307, 0.0013], ["Ga", 0.3376, 0.6699, 0.0006], ["Ga", 0.334, 0.1703, 0.0004], ["Ga", 0.4995, 0.5042, 0.0013], ["Ga", 0.67, 0.8376, 0.9995], ["Ga", 0.5071, 0.0083, 0.9973], ["Ga", 0.6679, 0.3365, 0.0036], ["Ga", 0.841, 0.6738, 0.9991], ["Ga", 0.8323, 0.1689, 0.0006], ["N", 0.1698, 0.6661, 0.0138], ["N", 0.337, 0.002, 0.012], ["N", 0.1683, 0.168, 0.0153], ["N", 0.3312, 0.5007, 0.0143], ["N", 0.5029, 0.8393, 0.013], ["N", 0.5003, 0.3377, 0.0148], ["N", 0.6711, 0.67, 0.0133], ["N", 0.8386, 0.0032, 0.013], ["N", 0.6664, 0.1681, 0.0152], ["N", 0.8393, 0.5056, 0.0135], ["N", 0.0064, 0.8351, 0.0141], ["N", 0.0002, 0.3342, 0.015], ["Ga", 0.167, 0.6667, 0.0561], ["Ga", 0.3342, 0.0, 0.0552], ["Ga", 0.1666, 0.1666, 0.0567], ["Ga", 0.3324, 0.4998, 0.0565], ["Ga", 0.5006, 0.8349, 0.0557], ["Ga", 0.4992, 0.3336, 0.0568], ["Ga", 0.6679, 0.6675, 0.0559], ["Ga", 0.8346, 0.0007, 0.0557], ["Ga", 0.6661, 0.1656, 0.0567], ["Ga", 0.8351, 0.5018, 0.0562], ["Ga", 0.0012, 0.8338, 0.056], ["Ga", 0.9999, 0.3335, 0.0566], ["N", 0.0, 0.5, 0.0702], ["N", 0.1667, 0.8333, 0.0702], ["N", 0.0, 0.0, 0.0702], ["N", 0.1667, 0.3333, 0.0702], ["N", 0.3333, 0.6667, 0.0702], ["N", 0.3333, 0.1667, 0.0702], ["N", 0.5, 0.5, 0.0702], ["N", 0.6667, 0.8333, 0.0702], ["N", 0.5, 0.0, 0.0702], ["N", 0.6667, 0.3333, 0.0702], ["N", 0.8333, 0.6667, 0.0702], ["N", 0.8333, 0.1667, 0.0702], ["Ga", 0.0, 0.5, 0.1126], ["Ga", 0.1667, 0.8333, 0.1126], ["Ga", 0.0, 0.0, 0.1126], ["Ga", 0.1667, 0.3333, 0.1126], ["Ga", 0.3333, 0.6667, 0.1126], ["Ga", 0.3333, 0.1667, 0.1126], ["Ga", 0.5, 0.5, 0.1126], ["Ga", 0.6667, 0.8333, 0.1126], ["Ga", 0.5, 0.0, 0.1126], ["Ga", 0.6667, 0.3333, 0.1126], ["Ga", 0.8333, 0.6667, 0.1126], ["Ga", 0.8333, 0.1667, 0.1126], ["N", 0.1667, 0.6667, 0.1265], ["N", 0.3333, 1.0, 0.1265], ["N", 0.1667, 0.1667, 0.1265], ["N", 0.3333, 0.5, 0.1265], ["N", 0.5, 0.8333, 0.1265], ["N", 0.5, 0.3333, 0.1265], ["N", 0.6667, 0.6667, 0.1265], ["N", 0.8333, 1.0, 0.1265], ["N", 0.6667, 0.1667, 0.1265], ["N", 0.8333, 0.5, 0.1265], ["N", 0.0, 0.8333, 0.1265], ["N", 1.0, 0.3333, 0.1265], ["Ga", 0.1667, 0.6667, 0.169], ["Ga", 0.3333, 1.0, 0.169], ["Ga", 0.1667, 0.1667, 0.169], ["Ga", 0.3333, 0.5, 0.169], ["Ga", 0.5, 0.8333, 0.169], ["Ga", 0.5, 0.3333, 0.169], ["Ga", 0.6667, 0.6667, 0.169], ["Ga", 0.8333, 1.0, 0.169], ["Ga", 0.6667, 0.1667, 0.169], ["Ga", 0.8333, 0.5, 0.169], ["Ga", 0.0, 0.8333, 0.169], ["Ga", 1.0, 0.3333, 0.169], ["N", 0.0, 0.5, 0.1829], ["N", 0.1667, 0.8333, 0.1829], ["N", 0.0, 0.0, 0.1829], ["N", 0.1667, 0.3333, 0.1829], ["N", 0.3333, 0.6667, 0.1829], ["N", 0.3333, 0.1667, 0.1829], ["N", 0.5, 0.5, 0.1829], ["N", 0.6667, 0.8333, 0.1829], ["N", 0.5, 0.0, 0.1829], ["N", 0.6667, 0.3333, 0.1829], ["N", 0.8333, 0.6667, 0.1829], ["N", 0.8333, 0.1667, 0.1829], ["Ga", 0.0, 0.5, 0.2253], ["Ga", 0.1667, 0.8333, 0.2253], ["Ga", 0.0, 0.0, 0.2253], ["Ga", 0.1667, 0.3333, 0.2253], ["Ga", 0.3333, 0.6667, 0.2253], ["Ga", 0.3333, 0.1667, 0.2253], ["Ga", 0.5, 0.5, 0.2253], ["Ga", 0.6667, 0.8333, 0.2253], ["Ga", 0.5, 0.0, 0.2253], ["Ga", 0.6667, 0.3333, 0.2253], ["Ga", 0.8333, 0.6667, 0.2253], ["Ga", 0.8333, 0.1667, 0.2253], ["N", 0.1667, 0.6667, 0.2392], ["N", 0.3333, 1.0, 0.2392], ["N", 0.1667, 0.1667, 0.2392], ["N", 0.3333, 0.5, 0.2392], ["N", 0.5, 0.8333, 0.2392], ["N", 0.5, 0.3333, 0.2392], ["N", 0.6667, 0.6667, 0.2392], ["N", 0.8333, 1.0, 0.2392], ["N", 0.6667, 0.1667, 0.2392], ["N", 0.8333, 0.5, 0.2392], ["N", 0.0, 0.8333, 0.2392], ["N", 1.0, 0.3333, 0.2392], ["H", 0.3333, 1.0, 0.2613], ["H", 0.1667, 0.1667, 0.2613], ["H", 0.3333, 0.5, 0.2613], ["H", 0.5, 0.8333, 0.2613], ["H", 0.6667, 0.6667, 0.2613], ["H", 0.6667, 0.1667, 0.2613], ["H", 0.8333, 0.5, 0.2613], ["H", 0.0, 0.8333, 0.2613], ["H", 1.0, 0.3333, 0.2613], ["Be", 0.9378, 0.1898, 0.7609], ["O", 0.451, 0.2646, 0.8987], ["O", 0.1633, 0.3449, 0.6473], ["Be", 0.3956, 0.0774, 0.6649], ["O", 0.4223, 0.1718, 0.8322], ["O", 0.2451, 0.41, 0.7823], ["O", 0.3486, 0.4799, 0.7303], ["Be", 0.1572, 0.4837, 0.6617], ["In", 0.2888, 0.731, 0.8626], ["In", 0.5828, 0.823, 0.7155], ["O", 0.8807, 0.596, 0.8145], ["Be", 0.4689, 0.4658, 0.7148], ["O", 0.9284, 0.8881, 0.9041], ["Be", 0.6998, 0.1406, 0.7926], ["O", 0.6497, 0.8063, 0.6485], ["Be", 0.1648, 0.1623, 0.9521], ["O", 0.3991, 0.7664, 0.7914], ["Be", 0.1158, 0.4578, 0.7664], ["Be", 0.6876, 0.1987, 0.9477], ["O", 0.4533, 0.9906, 0.6483], ["Be", 0.1582, 0.3267, 0.9249], ["Be", 0.9337, 0.7584, 0.8174], ["O", 0.9488, 0.7897, 0.8501], ["Be", 0.0458, 0.3271, 0.7103], ["Be", 0.5103, 0.0776, 0.7212], ["Be", 0.0791, 0.0602, 0.8981], ["O", 0.825, 0.2058, 0.9622], ["Be", 0.9744, 0.3049, 0.9499], ["O", 0.4762, 0.5061, 0.9615], ["O", 0.2597, 0.0259, 0.7879], ["O", 0.8535, 0.6493, 0.6476], ["O", 0.5994, 0.7833, 0.9045], ["O", 0.6797, 0.5466, 0.9216], ["Be", 0.5985, 0.3479, 0.7561], ["O", 0.5831, 0.4326, 0.8166], ["In", 0.3077, 0.8037, 0.6718], ["Be", 0.6126, 0.3826, 0.7097], ["O", 0.7939, 0.2198, 0.7641], ["Be", 0.2553, 0.7213, 0.7752], ["O", 0.0064, 0.4772, 0.9589], ["In", 0.4177, 0.6058, 0.7711], ["Be", 0.066, 0.4409, 0.8482], ["Be", 0.294, 0.1578, 0.9051], ["O", 0.3229, 0.1989, 0.9614], ["O", 0.0693, 0.1988, 0.6957], ["O", 0.3767, 0.1941, 0.6486], ["O", 0.1441, 0.7446, 0.7889], ["Be", 0.294, 0.1562, 0.7669], ["Be", 0.272, 0.1056, 0.8173], ["O", 0.7154, 0.44, 0.8744], ["Be", 0.0363, 0.8384, 0.7164], ["In", 0.8335, 0.4923, 0.9365], ["Be", 0.7542, 0.5043, 0.6616], ["O", 0.6156, 0.2526, 0.7265], ["Be", 0.4878, 0.0821, 0.8461], ["O", 0.5905, 0.4711, 0.7377], ["O", 0.6285, 0.7339, 0.753], ["O", 0.4724, 0.3543, 0.6941], ["Be", 0.282, 0.4823, 0.8822], ["O", 0.0082, 0.3064, 0.9175], ["In", 0.8737, 0.885, 0.7579], ["Be", 0.3772, 0.5457, 0.9464], ["Be", 0.8011, 0.0768, 0.7133], ["O", 0.1412, 0.4899, 0.8793], ["In", 0.8276, 0.3042, 0.668], ["In", 0.7476, 0.7645, 0.9304], ["Be", 0.9641, 0.9098, 0.869], ["O", 0.4595, 0.2398, 0.7742], ["Be", 0.7329, 0.2105, 0.7319], ["Be", 0.0035, 0.725, 0.6624], ["Be", 0.851, 0.3755, 0.7757], ["O", 0.5477, 0.0398, 0.9569], ["O", 0.7802, 0.1133, 0.6463], ["In", 0.5035, 0.3539, 0.9401], ["O", 0.7303, 0.4051, 0.777], ["O", 0.0755, 0.3147, 0.8332], ["O", 0.0673, 0.3267, 0.7442], ["O", 0.2874, 0.6316, 0.648], ["O", 0.1959, 0.0026, 0.9002], ["O", 0.8369, 0.7111, 0.731], ["O", 0.0517, 0.0075, 0.9611], ["Be", 0.7697, 0.23, 0.85], ["O", 0.2165, 0.1938, 0.7445], ["Be", 0.4983, 0.2828, 0.8067], ["O", 0.9762, 0.8513, 0.7898], ["O", 0.1433, 0.4753, 0.696], ["O", 0.994, 0.1715, 0.79], ["O", 0.525, 0.5048, 0.6477], ["O", 0.9984, 0.6334, 0.9078], ["O", 0.6592, 0.3347, 0.9638], ["Be", 0.2645, 0.5736, 0.7183], ["O", 0.5991, 0.5888, 0.8709], ["O", 0.411, 0.9184, 0.8405], ["O", 0.6906, 0.3563, 0.647], ["Be", 0.7399, 0.9652, 0.6594], ["O", 0.3944, 0.6247, 0.8651], ["O", 0.1416, 0.8777, 0.7411], ["O", 0.2746, 0.3447, 0.8683], ["O", 0.0115, 0.7175, 0.6951], ["O", 0.8694, 0.6937, 0.9589], ["O", 0.36, 0.0082, 0.6962], ["O", 0.0424, 0.0731, 0.8658], ["O", 0.6649, 0.8428, 0.9601], ["Be", 0.1164, 0.1228, 0.7187], ["O", 0.0009, 0.4643, 0.7853], ["Be", 0.9973, 0.3697, 0.8901], ["In", 0.0709, 0.8581, 0.9321], ["O", 0.0968, 0.598, 0.8372], ["Be", 0.6617, 0.2852, 0.8878], ["Be", 0.1275, 0.8682, 0.7766], ["Be", 0.9415, 0.2146, 0.816], ["Be", 0.8685, 0.624, 0.709], ["Be", 0.2251, 0.3437, 0.7492], ["O", 0.2163, 0.203, 0.8196], ["In", 0.5076, 0.8597, 0.9334], ["Be", 0.0968, 0.206, 0.6627], ["O", 0.0293, 0.9693, 0.7078], ["In", 0.4665, 0.379, 0.8567], ["O", 0.7625, 0.4848, 0.6945], ["O", 0.9025, 0.3576, 0.8637], ["O", 0.2285, 0.6048, 0.7523], ["Be", 0.5891, 0.6518, 0.665], ["O", 0.4103, 0.0049, 0.7467], ["Be", 0.454, 0.3491, 0.6621], ["In", 0.1739, 0.6294, 0.9315], ["O", 0.2911, 0.4789, 0.9192], ["O", 0.0026, 0.4667, 0.6482], ["In", 0.9242, 0.5853, 0.8626], ["Be", 0.5347, 0.6775, 0.8795], ["O", 0.1763, 0.7964, 0.9595], ["O", 0.8626, 0.2486, 0.708], ["O", 0.1214, 0.2911, 0.962], ["O", 0.6344, 0.037, 0.7182], ["Be", 0.2853, 0.9531, 0.7274], ["O", 0.0103, 0.0496, 0.6508], ["O", 0.7227, 0.2823, 0.9174], ["Be", 0.1489, 0.223, 0.8503], ["O", 0.3249, 0.7897, 0.9067], ["Be", 0.7321, 0.4887, 0.8039], ["O", 0.7935, 0.9677, 0.6901], ["Be", 0.6722, 0.5352, 0.8891], ["Be", 0.1491, 0.2803, 0.804], ["Be", 0.0357, 0.6028, 0.8042], ["O", 0.7909, 0.1815, 0.8201], ["Be", 0.4536, 0.9029, 0.8095], ["O", 0.5409, 0.0529, 0.7954], ["Be", 0.9557, 0.0118, 0.6847], ["O", 0.5909, 0.6433, 0.6989], ["Be", 0.4278, 0.0682, 0.7768], ["O", 0.8655, 0.0502, 0.7419], ["O", 0.3521, 0.6643, 0.9596], ["Be", 0.6721, 0.6353, 0.7319], ["O", 0.1757, 0.1942, 0.9178], ["O", 0.1464, 0.8116, 0.6475], ["O", 0.6243, 0.1719, 0.8633], ["O", 0.3742, 0.7329, 0.7062]]}, "definitions": "The barrier for holes is the channel's valence edge less the insulator's, and that for electrons is the insulator's conduction edge less the channel's. By our own rule, the glass's valence edge passes over one filled level for every 20 anions, which in oxides usually puts it 0.2 to 0.7 eV under the highest, and with nitrogen can put it further. Its conduction edge passes over up to as many empty levels that are spread over fewer than ten atoms.", "run_times": ["r²SCAN and HSE06 on the channel's crystal (4 atoms): 11 s on 16 vCPUs (Intel Xeon).", "melt, quench and vibrations of the glass with PET-MAD, 6 runs (147 atoms): 3,215 to 3,919 s each on 4 vCPUs (AMD EPYC).", "r²SCAN relaxation of the glass in the DFT code, 6 runs (147 atoms): 202 to 343 s each on 16 vCPUs (Intel Xeon).", "levels of the glass in the DFT code, once with HSE06 and twice with dielectric-dependent PBE0, 6 runs (147 atoms): 255 to 648 s each on 16 vCPUs (Intel Xeon).", "melt and quench of the insulator on the channel with PET-MAD, 10 runs (324 atoms): 905 to 3,066 s each on 16 vCPUs (AMD EPYC, Intel Xeon).", "r²SCAN relaxation of the stack in the DFT code, 10 runs (414 atoms): 380 to 830 s each on 16 vCPUs (Intel Xeon)."]}